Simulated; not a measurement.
{"formula": "Y2Mo3O12", "space_group": "P-42_1m", "property": "electric field gradients and quadrupole couplings", "method": {"name": "r²SCAN", "program": "dft", "known_error": "In our tests on 74 crystals, 83 quadrupole couplings of various elements lay typically 10% from the measured ones, and within 25% four times in five, though small ones can be far off."}, "notes": ["The gradients are for atoms at rest. Vzz is the tensor's principal value of largest size. A coupling is the size of eQVzz/h, for the isotope's tabulated quadrupole moment Q (Stone, IAEA, INDC(NDS)-0833, 2021). A site's number counts its element's sites in the structure's order.", "The remaining notes are on the crystal's structure and ground state.", "A real form can lie above another if it is made at high pressure or temperature. DFT can also misrank two forms, as r²SCAN puts rutile above anatase, and hcp Co above bcc.", "In a wide-gap oxide of Ti, V, Nb, Ta, Mo or W, the gap in r²SCAN is typically 0 to 15% below the measured edge of absorption, by our tests."], "caution": "Some of these results are doubtful; see the notes after them.", "structure": {"cell": {"a": 7.366, "c": 10.569}, "sites": [["Y", "4e", 0.1865, 0.6865, 0.2615], ["Mo", "2a", 0, 0, 0], ["Mo", "4e", 0.2069, 0.7069, 0.6444], ["O", "4e", 0.1946, 0.6946, 0.4789], ["O", "4e", 0.3734, 0.8734, 0.6904], ["O", "8f", 0.0045, 0.225, 0.704], ["O", "8f", 0.0407, 0.8095, 0.0967]], "relaxed_in": "r²SCAN", "starting_structure": "a calculated one from the Materials Project"}, "values": {"sites": {"Y": {"Vzz_1e21_V_per_m2": -5.5, "asymmetry": 0.05}, "Mo1": {"Vzz_1e21_V_per_m2": -1.51, "asymmetry": 0.0, "isotope": "95Mo", "quadrupole_coupling_size_MHz": 0.803, "highest_NQR_line_MHz": 0.241}, "Mo2": {"Vzz_1e21_V_per_m2": 1.97, "asymmetry": 0.35, "isotope": "95Mo", "quadrupole_coupling_size_MHz": 1.05, "highest_NQR_line_MHz": 0.308}, "O1": {"Vzz_1e21_V_per_m2": 2.28, "asymmetry": 0.25, "Vzz_axis": "along c (towards a neighbouring Mo)", "isotope": "17O", "quadrupole_coupling_size_MHz": 1.41, "highest_NQR_line_MHz": 0.418}, "O2": {"Vzz_1e21_V_per_m2": 3.1, "asymmetry": 0.98, "isotope": "17O", "quadrupole_coupling_size_MHz": 1.92, "highest_NQR_line_MHz": 0.509}, "O3": {"Vzz_1e21_V_per_m2": 2.41, "asymmetry": 0.55, "Vzz_axis": "towards a neighbouring Mo", "isotope": "17O", "quadrupole_coupling_size_MHz": 1.49, "highest_NQR_line_MHz": 0.426}, "O4": {"Vzz_1e21_V_per_m2": 2.6, "asymmetry": 0.18, "Vzz_axis": "towards a neighbouring Mo", "isotope": "17O", "quadrupole_coupling_size_MHz": 1.61, "highest_NQR_line_MHz": 0.48}}}, "ground_state": {"method": "r²SCAN", "program": "dft", "energy_above_hull_meV_per_atom": 8, "magnetic_order": "none"}, "notes_on_the_results": {"notes": ["By Löwdin's projections, O2's p orbital along the axis of Vzz holds 1.55 electrons, and the two across it 1.67 each on average; O3's p orbital along the axis of Vzz holds 1.54 electrons, and the two across it 1.64 each on average; O4's p orbital along the axis of Vzz holds 1.54 electrons, and the two across it 1.65 each on average. These counts move charge from anions to cations, so they compare only between sites with like neighbours, and to about 0.03 electron. In our tests an imbalance of under 0.2 electron followed the gradient poorly.", "Where the asymmetry is near 1, Vzz's sign and axis say little.", "The remaining notes are on the crystal's structure and ground state.", "The crystal lies 8 meV per atom above another structure of this formula, one built by analogy with a form of Sm₂Mo₃O₁₂, in space group C2/c."]}, "run_times": {"this_property": ["r²SCAN single point with electric field gradients (34 atoms, 64 k-points): 45 s on 4 vCPUs (AMD EPYC).", "r²SCAN single point (34 atoms, 64 k-points): 57 s on 4 vCPUs (AMD EPYC).", "Together these used 6.8 vCPU-minutes."]}}